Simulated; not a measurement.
{"formula": "CuInO(PO4)", "space_group": "Pnma", "property": "vacancy", "of": {"defect": "P vacancy", "charge": 0}, "method": {"name": "r²SCAN supercell, relaxed in a fixed cell", "program": "dft", "known_error": "In 25 pure metals the vacancy's energy was 0.3 eV from the measured one on average and up to 1.1 eV off, and five vacancies other than O's in compounds with a gap were 0.2 to 1.1 eV too low; no alloy or metallic compound was checked, and of magnetic compounds only two oxides, whose O vacancies were 0.3 and 0.9 eV too high."}, "notes": ["It is in an antiferromagnetic supercell of 128 atoms that repeats every 12.6 Å.", "In the compound the chemical potential of P is at most its element's, and wherever it is lower, the vacancy costs less by as much.", "Only the neutral defect was calculated, though in a crystal with a gap a charged one may cost less.", "The remaining notes are on the crystal's structure and ground state.", "r²SCAN can choose the wrong magnetic order, or give one to a crystal that really has none."], "caution": "Some of these results are doubtful; see the notes after them.", "values": {"formation_energy_with_its_atom_put_in_its_element_eV": 12.9, "the_same_with_no_atom_moved_eV": 16.1, "element_as": "black P (space group Cmce; measured enthalpies usually start from red P or else from white P, which lies higher)", "change_of_net_moment_muB": 3.0}, "structure": {"cell": {"a": 7.84, "b": 6.645, "c": 7.277}, "sites": [["Cu", "4a", 0, 0, 0], ["In", "4c", 0.1774, 0.25, 0.2874], ["P", "4c", 0.3951, 0.25, 0.8583], ["O", "4c", 0.0681, 0.25, 0.5489], ["O", "4c", 0.2457, 0.25, 0.9925], ["O", "4c", 0.4319, 0.25, 0.3762], ["O", "8d", 0.1215, 0.563, 0.2308]], "relaxed_in": "r²SCAN", "starting_structure": "a measured one from the Crystallography Open Database"}, "ground_state": {"method": "r²SCAN", "program": "dft", "energy_above_hull_meV_per_atom": 15, "magnetic_order": "antiferromagnetic"}, "notes_on_the_results": {"notes": ["Those differ slightly, which adds to the error of any difference between the runs, and can by itself fail a check.", "A magnetic order or a slight distortion makes its P atoms unlike, and this is the cheapest that was calculated.", "Relaxing moves the nearest atoms: 4 O by between 0.39 Å inwards and 0.31 Å outwards. That counts only the distance from the site, and the whole move is up to 0.87 Å. The distances that shorten by 0.4 Å or more, to under 3.6 Å, are 1 O–O from 2.54 to 1.31 Å, 1 In–O from 3.74 to 3.13 Å, 1 In–O from 3.92 to 3.22 Å and 1 In–O from 4.02 to 3.57 Å.", "The crystal's gap in r²SCAN is 1.68 eV, and the vacancy leaves 1.0 electrons in it, about 0.5 eV above the valence band, and 1.0 empty states in it, about 1.3 eV above the valence band. Further empty levels lie down to about 0.3 eV under the conduction band, and further filled levels lie up to about 0.2 eV above the valence band.", "A learned potential (PET-OMat) gave DFT its first guesses. It also pushed the atoms around this vacancy to look for other minima, and the lowest that it reached in that way led DFT to a higher form. 18 further starting structures for DFT had a new bond or two between the vacancy's anions, or one anion moved into the empty site. One of the first kind gave the lowest form. Also relaxed: another P from the undistorted crystal, 0.02 eV higher (its largest move is O's 0.84 Å, its shortest new contact is O–O at 1.31 Å and its highest filled level lies about 0.5 eV above the valence band); P from a starting structure with an anion in the empty site, 0.04 eV higher (its largest move is O's 1.44 Å, its shortest new contact is O–O at 1.39 Å and its highest filled level lies about 0.9 eV above the valence band); another P from a starting structure with an anion in the empty site, 0.04 eV higher (its largest move is O's 1.43 Å, its shortest new contact is O–O at 1.40 Å and its highest filled level lies about 0.9 eV above the valence band); P from its first guess, 0.07 eV higher; another P from its first guess, 0.08 eV higher; P from a pushed guess, 0.10 eV higher; another P from a pushed guess, 0.11 eV higher; another P from a starting structure with bonded anions, 0.36 eV higher; P from a starting structure with bonded anions, 0.37 eV higher; P from a starting structure with an anion in the empty site, 0.42 eV higher; another P from a starting structure with an anion in the empty site, 0.42 eV higher; P from a starting structure with bonded anions, 0.53 eV higher; and 8 more.", "The remaining notes are on the crystal's structure and ground state.", "Without a U, the gap in r²SCAN of a compound with moments on an open d shell can be several times too narrow."]}, "run_times": {"this_property": ["The learned potential PET-OMat, relaxations of a supercell with a vacancy (127 atoms, 2 defect positions): 2.9 min on 16 vCPUs (Intel Xeon).", "r²SCAN relaxation in a fixed cell, 22 runs (4 k-points, spin-polarised): from 95 s (128 atoms, 6 steps) to 13 min (127 atoms, 18 steps) on 16 vCPUs, summing to 96 min.", "r²SCAN single point, 13 runs (spin-polarised): from 24 s (64 atoms, 8 k-points) to 9.5 min (127 atoms, 16 k-points) on 16 vCPUs, summing to 57 min.", "r²SCAN relaxation in a fixed cell, with its SCF unconverged, 2 runs (127 atoms, 4 k-points, spin-polarised): 11 min and 38 min (2 steps) on 16 vCPUs.", "r²SCAN relaxation in a fixed cell, 2 runs (127 atoms, 4 k-points, spin-polarised): 1.7 h (10 steps) and 3.6 h (30 steps) on 32 vCPUs.", "r²SCAN relaxation in a fixed cell (127 atoms, 4 k-points, spin-polarised, 14 steps): 40 min on 16 vCPUs (AMD EPYC).", "Together these used 236 vCPU-hours.", "Its runs, timed or not, include those on the perfect crystal, but not any shared ones behind its element's energy."]}}